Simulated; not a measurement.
{"formula": "AgSCl", "space_group": "Cm", "property": "effective masses", "method": {"name": "r²SCAN+rVV10 without spin–orbit coupling or phonons, as the bare bands' conductivity masses, averaged over each edge's carriers at 300 K", "program": "The DFT code and BoltzTraP2 26.3.1", "known_error": "In our tests against HSE06 with spin–orbit coupling, r²SCAN's mean masses were 8% off for the electrons of 12 semiconductors and 13% off for the holes of nine, which were mostly too light."}, "notes": ["A carrier's mass is the harmonic mean over directions.", "The distance to the next band is the least at one k-point, among the states within 0.1 eV of the edge.", "Coordinates of k are in the reciprocal axes of the conventional cell.", "The remaining notes are on the crystal's structure and ground state.", "r²SCAN+rVV10 puts Cu's and Ag's filled d levels too high, so such a compound's gap is typically 1 to 2 eV too narrow, and can close."], "values": {"electron_mass_mₑ": 0.64, "electron_masses_by_direction_mₑ": {"at 24° from the normal to the ab plane": 0.39, "along [10−1]": 0.48, "along b": 16}, "electron_density_of_states_mass_mₑ": 2.9, "effective_density_of_conduction_states_at_300_K_per_cm3": 1.3e+20, "conduction_bottom_at": "near k = (0.37, 0.37, 0.29)", "distance_to_the_next_conduction_band_eV": 3.41, "hole_mass_mₑ": 1.8, "hole_masses_by_direction_mₑ": {"at 21° from the normal to the ab plane": 1.2, "along b": 1.9, "at 4° from [10−1]": 3.7}, "hole_density_of_states_mass_mₑ": 2.1, "effective_density_of_valence_states_at_300_K_per_cm3": 7.7e+19, "valence_top_at": "Γ", "distance_to_the_next_valence_band_eV": 0.3}, "structure": {"cell": {"a": 6.437, "b": 12.346, "c": 3.578, "beta": 106.98}, "sites": [["Ag", "4b", 0, 0.1351, 0], ["S", "4b", 0.262, 0.0795, 0.6391], ["Cl", "4b", 0.2193, 0.3383, 0.3537]], "relaxed_in": "r²SCAN+rVV10", "starting_structure": "a calculated one from the Alexandria database"}, "ground_state": {"method": "r²SCAN+rVV10", "program": "dft", "energy_above_hull_meV_per_atom": 63, "magnetic_order": "none"}, "run_times": {"this_property": ["r²SCAN+rVV10 single point with band energies, 2 runs (6 atoms, 189 k-points): 13 s (bands at 1 k-point) and 38 s (bands at 124 k-points) on 4 vCPUs (Intel Xeon).", "r²SCAN+rVV10 single point with band energies, 4 runs (6 atoms, 189 k-points): from 11 s (bands at 320 k-points) to 14 s (bands at 259 k-points) on 16 vCPUs (Intel Xeon), summing to 49 s.", "BoltzTraP2, band interpolation and Boltzmann transport (6 atoms, 3 bands, 630 irreducible k-points): 8 s on 4 vCPUs (Intel Xeon).", "Together these used 17 vCPU-minutes."]}}